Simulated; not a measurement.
{"formula": "SrBi2O(BO3)2", "space_group": "P6_3/m", "property": "refractive index and optical absorption", "method": {"name": "r²SCAN with spin–orbit coupling, by independent particles, with the shift that would give HSE06's gap without the coupling, and without excitons, local fields or phonons", "program": "dft", "known_error": "In our tests it missed 15 measured gaps of compounds of Tl, Pb or Bi by 0.4 eV on average, mostly too low, and eight refractive indices were 4% too high."}, "notes": ["Each transition is smeared by 0.1 eV, which limits how well an onset is placed.", "Local fields, which are strong in a molecule or a molecular ion, would lower the index most along its bonds, and can halve the birefringence.", "The remaining notes are on the crystal's structure and ground state.", "Without spin–orbit coupling, a wide gap in r²SCAN+rVV10 of an oxide of Bi is typically within about 10% of the measured edge of absorption.", "With spin–orbit coupling a gap in r²SCAN+rVV10 is usually too narrow, so it needn't be nearer the real one than the gap without."], "caution": "The crystal's structure or ground state is in some doubt; see the notes after the results.", "structure": {"cell": {"a": 9.117, "c": 12.777}, "sites": [["Sr", "6h", 0.0471, 0.3721, 0.25], ["Bi", "12i", 0.0306, 0.3438, 0.5877], ["B", "4e", 0, 0, 0.1162], ["B", "4f", "1/3", "2/3", 0.0801], ["B", "4f", "1/3", "2/3", 0.6337], ["O", "6h", 0.038, 0.6627, 0.25], ["O", "12i", 0.0295, 0.8663, 0.6153], ["O", "12i", 0.175, 0.5225, 0.0808], ["O", "12i", 0.2023, 0.699, 0.6313]], "relaxed_in": "r²SCAN+rVV10", "starting_structure": "a calculated one from the Materials Project"}, "values": {"refractive_index_at_long_wavelengths": 2.17, "electronic_permittivity": 4.7, "refractive_index_at_589_nm": 2.27, "refractive_index_at_589_nm_by_polarisation": {"across c": 2.3, "along c": 2.2}, "birefringence_at_long_wavelengths": 0.083, "birefringence_at_589_nm": 0.105, "abbe_number": 14, "onset_of_direct_absorption_at_1_per_μm_eV": 3.41, "onset_above_band_gap_eV": 0.02, "onset_of_direct_absorption_at_10_per_μm_eV": 3.49, "direct_absorption_at_589_nm_per_μm": 0, "efficiency_of_an_ideal_solar_cell_0.5_μm_thick_by_direct_absorption_percent": 1.6}, "ground_state": {"method": "r²SCAN+rVV10", "program": "dft", "energy_above_hull_meV_per_atom": 0, "magnetic_order": "none"}, "notes_on_the_results": {"notes": ["Every transition is moved up by 0.66 eV, which without the coupling would make the least direct gap 4.07 eV, as in HSE06. The coupling narrows r²SCAN's least direct gap by 0.66 eV, to 2.75 eV, which the shift makes 3.41 eV. It narrows r²SCAN's band gap by 0.53 eV, and the same change turns the 3.92 eV in HSE06 into 3.39 eV.", "Up to 10 eV, the mean ε₂, smoothed by 0.1 eV, has peaks of 3.4 at 4.6 eV, 4.5 at 6.4 eV and 4.7 at 7.3 eV.", "Without the coupling, by the same functional and shift, absorption would reach 1 per μm at 4.07 eV, which is 0.15 eV above its band gap of 3.92 eV; the index at 589 nm would be 2.18; the Abbe number would be 20.7; a film's efficiency would be 0.0%.", "The remaining notes are on the crystal's structure and ground state.", "The ground state's band edges weren't searched for again with spin–orbit coupling, so its gap with that may be too wide."]}, "run_times": {"this_property": ["r²SCAN single point, 2 runs (72 atoms): 13 s (48 k-points) and 16 s (18 k-points) on 16 vCPUs (AMD EPYC).", "r²SCAN single point with band energies, 2 runs (72 atoms, 18 k-points): 39 s (bands at 37 k-points) and 66 s (bands at 26 k-points) on 16 vCPUs.", "HSE06 single point with band energies (72 atoms, 2×2×2 k-mesh, bands at 2 k-points): 30 s on 32 vCPUs (AMD EPYC).", "r²SCAN+SOC single point with band energies (72 atoms, 18 k-points, with a search for the band edges over many further k-points): 2.7 min on 16 vCPUs (Intel Xeon).", "r²SCAN+SOC single point with independent-particle optics (72 atoms, 48 k-points, 384-point k-mesh for the optics, 992 bands): 40 min on 16 vCPUs (Intel Xeon).", "r²SCAN single point with independent-particle optics, 2 runs (72 atoms, 496 bands): 2.6 min (48 k-points, 384-point k-mesh for the optics) and 3.0 min (3×3×3 k-mesh, k·p interpolation between the k-points) on 16 vCPUs.", "Together these used 14 vCPU-hours."]}}